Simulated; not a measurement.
{"formula": "LaAl2Ge2", "space_group": "P-3m1", "property": "pair of antisites", "of": {"defect": "Al and Ge on each other's sites", "charge": 0}, "method": {"name": "r²SCAN supercell, relaxed in a fixed cell", "program": "dft", "known_error": "It wasn't checked against measurement; in our tests larger cells changed it by up to 0.52 eV, and may change it by more where the two atoms aren't neighbours or leave their sites."}, "notes": ["Two nearby atoms of unlike elements, from among Al, Ge and La, were exchanged in a supercell of 50 atoms that repeats every 10.3 Å, and all atoms were relaxed in the fixed cell."], "values": {"energy_to_exchange_two_nearby_atoms_eV": 1.68}, "structure": {"cell": {"a": 4.285, "c": 7.07}, "sites": [["La", "1a", 0, 0, 0], ["Al", "2d", "1/3", "2/3", 0.3644], ["Ge", "2d", "1/3", "2/3", 0.7271]], "relaxed_in": "r²SCAN", "starting_structure": "a measured one from the Crystallography Open Database"}, "ground_state": {"method": "r²SCAN", "program": "dft", "energy_above_hull_meV_per_atom": 0, "magnetic_order": "none"}, "notes_on_the_results": {"notes": ["The cheapest pair that stays exchanged is Al–Ge (2.56 Å), whose exchange takes 1.68 eV.", "The mean distance to the atoms that were nearest to each site goes from 2.56 to 2.58 Å with Ge on Al's site (3 Ge and 1 Al) and from 2.56 to 2.57 Å with Al on Ge's site (1 Ge and 3 Al).", "A learned potential (PET-OMat) gave DFT its first guesses, and found no other low minimum by pushing the atoms around this pair, leaving aside any in which it goes back. Also relaxed: Ge–La (5.31 Å), 6.18 eV higher; Ge–La (5.71 Å) from its first guess, 6.20 eV higher; Ge–La (5.71 Å) from a pushed guess, 6.28 eV higher. Ge–La (3.14 Å) doesn't count, since on relaxing one of the two atoms goes back to its own site. A further pair was relaxed only with that potential, which puts Al–La (3.57 Å) higher, though it can misrank them."]}, "run_times": {"this_property": ["The learned potential PET-OMat, relaxations of a supercell with an antisite pair, 2 runs (50 atoms): 31 s (3 defect positions) and 48 s (2 defect positions) on 16 vCPUs (AMD EPYC).", "r²SCAN relaxation in a fixed cell, 7 runs (50 atoms, 18 k-points): from 39 s (4 steps) to 2.5 min (17 steps) on 16 vCPUs (AMD EPYC), summing to 8.3 min.", "r²SCAN single point, 5 runs: from 18 s (5 atoms, 1,440 k-points) to 3.0 min (50 atoms, 144 k-points) on 16 vCPUs (AMD EPYC), summing to 11 min.", "r²SCAN single point (5 atoms, 180 k-points): 9 s on 4 vCPUs (AMD EPYC).", "Together these used 5.6 vCPU-hours.", "Its runs, timed or not, include those on the perfect crystal."]}}